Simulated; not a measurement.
{"formula": "Rb2LiCaCl5", "space_group": "Cmc2_1", "property": "spin–orbit splittings at the band edges", "method": {"name": "r²SCAN with spin–orbit coupling", "program": "dft", "known_error": "In our tests on 11 semiconductors with no atom heavier than tellurium, r²SCAN's split-off energies were typically 5% under the measured ones (in Carrier and Wei, arXiv:cond-mat/0403409), while its gaps are usually too narrow, and its spin splittings have had only one test against measurement (Sakano et al., arXiv:1205.3005)."}, "notes": ["The bands, and so the gap, were made self-consistent with spin–orbit coupling, with no atom moved.", "Coordinates of k are in the reciprocal axes of the conventional cell.", "The remaining notes are on the crystal's structure and ground state.", "The gap of a halide in r²SCAN+rVV10 is typically 25 to 35% too narrow, by our tests."], "values": {"r²SCAN_gap_without_the_coupling_eV": 5.72, "r²SCAN_gap_with_the_coupling_eV": 5.7, "valence_top_at": "Γ", "conduction_bottom_at": "zone-boundary point k = (0, 1, 0)", "valence_spin_splitting_meV": 0, "valence_spin_splitting_coefficient_α_eV_Å": "under 0.05", "conduction_spin_splitting_meV": 0, "conduction_spin_splitting_coefficient_α_eV_Å": "under 0.05"}, "structure": {"cell": {"a": 4.177, "b": 18.342, "c": 13.104}, "sites": [["Rb", "4a", 0, 0.1065, 0], ["Rb", "4a", 0, 0.1286, 0.3689], ["Li", "4a", 0, 0.4481, 0.2405], ["Ca", "4a", 0, 0.2049, 0.6654], ["Cl", "4a", 0, 0.0559, 0.652], ["Cl", "4a", 0, 0.288, 0.0281], ["Cl", "4a", 0, 0.3138, 0.3031], ["Cl", "4a", 0, 0.3494, 0.6811], ["Cl", "4a", 0, 0.5011, 0.3966]], "relaxed_in": "r²SCAN+rVV10", "starting_structure": "a calculated one from the Alexandria database"}, "ground_state": {"method": "r²SCAN+rVV10", "program": "dft", "energy_above_hull_meV_per_atom": 16, "magnetic_order": "none"}, "notes_on_the_results": {"notes": ["Without the coupling, neither edge is a threefold level that lies clear of the other bands, so no split-off energy is given.", "Spins at the valence edge: the band's two branches lie within 1 meV of each other. Near Γ they have no splitting that is linear in k, or one with a coefficient under 0.05 eV Å. The fit gives about 0.006, which is too small to be resolved here.", "Spins at the conduction edge: the band's two branches lie within 1 meV of each other. Near the zone-boundary point k = (0, 1, 0) they have no splitting that is linear in k, or one with a coefficient under 0.05 eV Å."]}, "run_times": {"this_property": ["r²SCAN single point, 2 runs (18 atoms): 12 s (20 k-points) and 18 s (80 k-points) on 4 vCPUs.", "r²SCAN single point with band energies (18 atoms, 20 k-points, bands at 48 k-points): 18 s on 16 vCPUs (Intel Xeon).", "r²SCAN single point with band energies (18 atoms, 20 k-points, bands at 8 k-points): 16 s on 4 vCPUs (Intel Xeon).", "r²SCAN+SOC single point with band energies (18 atoms, 20 k-points, with a search for the band edges over many further k-points): 77 s on 16 vCPUs (AMD EPYC).", "Together these used 28 vCPU-minutes."]}}